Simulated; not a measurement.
{"formula": "Zn2Ti3O8", "space_group": "P6_3mc", "property": "band gap", "method": {"name": "HSE06, without phonons or spin–orbit coupling, but for the values that name the coupling", "program": "dft"}, "notes": ["HSE06's band edges were sought on its k-mesh, at points where the ground state's bands lie at or near their edges, and where its own levels pointed to a narrower gap. So a place that symmetry doesn't fix is usually taken from those bands, and is only rough.", "Coordinates of k are in the reciprocal axes of the conventional cell."], "values": {"band_gap_eV": 4.04, "gap_type": "indirect", "valence_top_at": "M", "conduction_bottom_at": "Γ", "least_direct_gap_eV": 4.11, "least_direct_gap_at": "near k = (0.07, 0, 0)", "band_gap_with_spin_orbit_eV": 4.04}, "structure": {"cell": {"a": 5.916, "c": 9.337}, "sites": [["Zn", "2b", "1/3", "2/3", 0], ["Zn", "2b", "1/3", "2/3", 0.388], ["Ti", "6c", 0.1624, 0.8376, 0.6741], ["O", "2a", 0, 0, 0.0665], ["O", "2b", "1/3", "2/3", 0.7851], ["O", "6c", 0.1622, 0.8378, 0.2737], ["O", "6c", 0.4824, 0.5176, 0.5518]], "relaxed_in": "r²SCAN", "starting_structure": "a calculated one from the Materials Project"}, "ground_state": {"method": "r²SCAN", "program": "dft", "energy_above_hull_meV_per_atom": 42, "band_gap_eV": 2.73, "magnetic_order": "none"}, "notes_on_the_results": {"notes": ["Spin–orbit coupling doesn't change the gap in r²SCAN on this structure, and so is taken not to change HSE06's.", "The remaining notes are on the crystal's structure and ground state.", "The crystal lies 42 meV per atom above another structure of this formula, one from the Materials Project in space group P4_332."], "on_the_method": {"known_error": "In our tests on 35 oxides of early transition metals to which it gave over 4 eV, HSE06's gap was always wider than the measured one, mostly an edge of absorption, by 1.0 eV on average."}}, "run_times": {"this_property": ["HSE06 single point with band energies (26 atoms, 48 k-points, bands at 6 k-points): 1.7 min on 16 vCPUs (Intel Xeon).", "r²SCAN+SOC single point with band energies (26 atoms, 48 k-points, with a search for the band edges over many further k-points): 52 s on 16 vCPUs (AMD EPYC).", "Together these used 41 vCPU-minutes.", "Of these, the runs added for a study of the band edges with spin–orbit coupling (methods run: r²SCAN+SOC) used 14 vCPU-minutes.", "A calculation may also rest on runs that weren't added for it."]}}